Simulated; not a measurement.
{"formula": "Ti2Ru", "space_group": "I4/mmm", "property": "plasma frequency and Fermi velocity", "method": {"name": "r²SCAN", "program": "The DFT code and BoltzTraP2 26.3.1", "known_error": "In our tests on 28 metals, its plasma frequencies missed the measured ones by 13% in the median and were mostly too high, most of all in the magnets Fe and FeSn, at 1.7 and 2.6 times the measured."}, "notes": ["BoltzTraP2 interpolated the bands from 387 irreducible k-points. The sums over the Fermi surface are at 300 K, without spin–orbit coupling. The plasma frequency is Drude's, unscreened. All electrons are taken to have one mean free path λ, which isn't calculated. Correlations that make electrons heavier are left out."], "caution": "The crystal's structure or ground state is in some doubt; see the notes after the results.", "values": {"plasma_frequency_eV": 4.49, "rms_fermi_velocity_1e5_m_per_s": 3.54, "resistivity_times_mean_free_path_1e-16_ohm_m2": 9.31, "lowest_plasma_frequency_eV": 2.95, "highest_plasma_frequency_eV": 5.09, "resistivity_times_mean_free_path_along_best_axis_1e-16_ohm_m2": 7.31, "resistivity_times_mean_free_path_along_worst_axis_1e-16_ohm_m2": 20.6}, "structure": {"cell": {"a": 3.076, "c": 9.623}, "sites": [["Ti", "4e", 0, 0, 0.344], ["Ru", "2a", 0, 0, 0]], "relaxed_in": "r²SCAN", "starting_structure": "a calculated one, made by putting other elements into a structure from the Materials Project or the Crystallography Open Database and relaxing it with the learned potential PET-OMat"}, "ground_state": {"method": "r²SCAN", "program": "dft", "energy_above_hull_meV_per_atom": 19, "magnetic_order": "none"}, "notes_on_the_results": {"notes": ["The plasma frequency is 5.09 eV in the ab plane and 2.95 along c, with a root mean square of 4.49. On their own k-mesh, these sums have 0.94 states per eV and atom at the Fermi level.", "The resistivity times λ is 7.31 × 10⁻¹⁶ Ω m² in the ab plane and 20.6 along c, with a harmonic mean of 9.31.", "The remaining notes are on the crystal's structure and ground state.", "Another structure of this formula, one from OQMD in space group Cmcm, lies 18 meV per atom below the crystal."]}, "run_times": {"this_property": ["r²SCAN single point with band energies, 3 runs (3 atoms, 972 k-points): from 6 s (bands at 161 k-points) to 10 s (bands at 387 k-points) on 4 vCPUs (AMD EPYC), summing to 25 s.", "BoltzTraP2, band interpolation and Boltzmann transport, 2 runs (3 atoms, 3 bands): 4 s (161 irreducible k-points) and 5 s (387 irreducible k-points) on 4 vCPUs (AMD EPYC).", "Together these used 2.3 vCPU-minutes."]}}